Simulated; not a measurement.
{"formula": "Rb3AgGe4", "space_group": "Pmmn", "property": "effective masses", "method": {"name": "r²SCAN without spin–orbit coupling or phonons, as the bare bands' conductivity masses, averaged over each edge's carriers at 300 K", "program": "The DFT code and BoltzTraP2 26.3.1", "known_error": "In our tests against HSE06 with spin–orbit coupling, r²SCAN's mean masses were 8% off for the electrons of 12 semiconductors and 13% off for the holes of nine, which were mostly too light."}, "notes": ["A carrier's mass is the harmonic mean over directions.", "The distance to the next band is the least at one k-point, among the states within 0.1 eV of the edge.", "Spin–orbit coupling splits a degenerate valence top, and can make the holes' density-of-states mass lighter.", "Values are capped at 50 mₑ. A heavier mass is only rough, and the interpolation's noise can make it far too light.", "Coordinates of k are in the reciprocal axes of the conventional cell.", "The remaining notes are on the crystal's structure and ground state.", "In an intermetallic compound, boride, carbide or silicide of a transition metal, the gap in r²SCAN can be too wide as well as too narrow."], "values": {"electron_mass_mₑ": 0.58, "electron_masses_by_direction_mₑ": {"along c": 0.43, "along a": 0.69, "along b": 0.7}, "electron_density_of_states_mass_mₑ": 0.92, "effective_density_of_conduction_states_at_300_K_per_cm3": 2.2e+19, "conduction_bottom_at": "zone-boundary point k = (0.5, 0.5, 0)", "distance_to_the_next_conduction_band_eV": 0.0, "hole_mass_mₑ": 0.43, "hole_masses_by_direction_mₑ": {"along c": 0.16, "along a": 1.2, "along b": "over 50"}, "hole_density_of_states_mass_mₑ": 2.0, "effective_density_of_valence_states_at_300_K_per_cm3": 6.8e+19, "valence_top_at": "zone-boundary point k = (0.5, 0.5, 0.5)", "distance_to_the_next_valence_band_eV": 0.0}, "structure": {"origin_choice": 2, "cell": {"a": 6.931, "b": 12.423, "c": 6.231}, "sites": [["Rb", "2a", 0.25, 0.25, 0.0726], ["Rb", "4e", 0.25, 0.0153, 0.6658], ["Ag", "2b", 0.25, 0.75, 0.8081], ["Ge", "4e", 0.25, 0.6402, 0.1732], ["Ge", "4f", 0.555, 0.25, 0.5611]], "relaxed_in": "r²SCAN", "starting_structure": "a calculated one from the Alexandria database"}, "ground_state": {"method": "r²SCAN", "program": "dft", "energy_above_hull_meV_per_atom": 0, "magnetic_order": "none"}, "notes_on_the_results": {"notes": ["Two bands meet at the conduction bottom, to within 5 meV.", "Holes, whose edge lies at the zone-boundary point k = (0.5, 0.5, 0.5): 0.16 mₑ along c, 1.16 along a and 150 along b, with a harmonic mean of 0.43. Their density-of-states mass, with all bands and valleys, is 1.95 mₑ. Two bands meet at the edge, to within 5 meV."]}, "run_times": {"this_property": ["r²SCAN single point with band energies, 6 runs (16 atoms, 18 k-points): from 11 s (bands at 28 k-points) to 83 s (bands at 320 k-points) on 16 vCPUs (Intel Xeon), summing to 4.9 min.", "r²SCAN single point with band energies (16 atoms, 18 k-points, bands at 1 k-point): 14 s on 4 vCPUs (Intel Xeon).", "BoltzTraP2, band interpolation and Boltzmann transport (16 atoms, 7 bands, 669 irreducible k-points): 11 s on 4 vCPUs (Intel Xeon).", "Together these used 80 vCPU-minutes."]}}